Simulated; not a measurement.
{"conductor": "NiAl (CsCl type)", "space_group": "Pm-3m (221)", "shape": "a free-standing (111) film with both faces ending in Al", "atoms_in_the_bare_cut's_repeat": "Al5Ni4", "cover_on_the_upper_face": "H", "nominal_thickness_nm_at_r²SCAN's_lattice": 0.74, "series": ["The (111) films of NiAl (CsCl type) with both faces ending in Al, with H on the upper face", "Covers on the 0.74 nm (111) film of NiAl (CsCl type) with both faces ending in Al"], "about": "The ballistic conductance counts the channels that are open along the current, with the atoms at rest. It's the most that this perfect periodic structure could pass, with ideal contacts, and isn't a resistivity: a real line conducts far less once it's longer than a mean free path, and roughness can scatter its surface's states most.", "method": "Plane-wave PAW DFT in VASP, in r²SCAN, PBEsol and RPBE, at 450 eV, with the datasets H, Al and Ni, about 13 Å of vacuum and no dipole correction. The structure is r²SCAN's, and in PBEsol and RPBE it's scaled evenly to that method's own bulk volume, without being relaxed again. The self-consistent run, which gives the work function, has a Gaussian smearing of 0.06 eV, and k-points that span 60 Å or more. In its fixed potential we took the bands and their slopes at 1621 k-points in r²SCAN, on a mesh that is 3 times as fine near the Fermi level. Our own script then continued each level linearly across its cell of that mesh, found the chemical potential at 300 K, and averaged the number of open channels over the electrons' energies. The bulk's values are calculated likewise, along the same direction. The nominal thickness is that of a layer that holds the conductor's atoms at the bulk's mean volume for an atom. The adsorption energy is over the bare film and half of a molecule of H2, at 0 K and with no zero-point energy, so a negative one binds. 1 fΩ m² is 10⁻¹⁵ Ω m², and one quantum is 77.5 µS.", "structure_found_by": "It's a flat cut through the crystal. It keeps r²SCAN's bulk lattice along its plane, in the shortest repeat. PBEsol relaxed all its atoms, both as cut and from a shaken start with no symmetry. The shaken one ended no lower, to within 5 meV, so r²SCAN then relaxed the other. Longer repeats and other packings weren't searched, so it needn't be the lowest form, and a real film might reconstruct or break up. One H atom in each repeat was then set on the upper face at 6 places in turn, and the whole film was shaken and relaxed in PBEsol. Those ended up to 0.33 eV apart, and r²SCAN relaxed the lowest, in any symmetry that it nearly had and that cost it no energy. Other coverages, other orders and starts beneath the face weren't tried. The cover has one atom in each repeat of the bare film, or 7.1 per nm². It's perfectly ordered, so it changes the bands but scatters nothing. Its atoms lie 4.0 Å apart, in rows that are 3.5 Å apart and run at 0° to [10-1] and 90° to [1-21]. r²SCAN's relaxation has 0.1 eV of smearing, and k-points that span 40 Å or more. With those it also tried a start with parallel moments and one with mixed signs. No moment of 0.1 μB stayed that lowers the cell by 3 meV, so the final runs start with no spin.", "tests": "Our sums gave free electrons' exact conductance within 1% in one, two and three dimensions, but they can miscount at a node or a small gap, usually upwards, unless the mesh there is very fine. Several metals' bulk conductances are within about 1% of those that a second code, our DFT code, gave by another method, and CoSi's and CuAl2's within 3%. A finer mesh moved most tested bulks' by at most about 1%. In seven films, of Cu, Ru, Mo, NiAl, MoP, CoSi and NbAs, a cutoff of 600 eV, 5 Å more vacuum, denser k-points or a finer mesh for the bands moved r²SCAN's conductance by at most 1.1%, its excess energy by 0.4% and its work function by 0.03 eV (0.7%). ", "lab_check": "The conductance hasn't been checked against measurements. The work functions missed our check, on 24 clean faces of ten elements, in films of 1.5 nm or more, against Derry, Kern and Worth's recommended values (as arXiv:1902.07811 quotes them). On average r²SCAN's were 0.28 eV (5.9%) off, PBEsol's 0.20 eV (4.2%) and RPBE's 0.41 eV (8.7%), mostly too low, where our mark was 5%. Their changes between faces were 38 to 43% off, against a mark of 35%, though about 89% had the right sign.", "results": {"r²SCAN": {"ballistic_conductance_along": {"[10-1]": {"in_quanta_of_2e2_over_h_per_nm_of_width": 6.58, "per_area_of_the_cross_section_per_fOhm_m2": 0.686, "the_bulk's_per_fOhm_m2": 1.03, "over_the_bulk's": 0.667, "over_the_bare_film's": 0.728, "quanta_with_the_chemical_potential_shifted_by_eV": {"-0.2": 7.49, "-0.1": 6.67, "+0.1": 7.22, "+0.2": 7.1}, "conductivity_over_the_bulk's_if_all_states_had_one_lifetime": 0.619}, "[1-21]": {"in_quanta_of_2e2_over_h_per_nm_of_width": 6.86, "per_area_of_the_cross_section_per_fOhm_m2": 0.715, "the_bulk's_per_fOhm_m2": 1.05, "over_the_bulk's": 0.683, "over_the_bare_film's": 0.76, "quanta_with_the_chemical_potential_shifted_by_eV": {"-0.2": 8.08, "-0.1": 6.71, "+0.1": 7.86, "+0.2": 7.38}, "conductivity_over_the_bulk's_if_all_states_had_one_lifetime": 0.563}}, "density_of_states_at_the_chemical_potential_per_eV_and_atom_of_the_conductor": 0.343, "the_bulk's_density_of_states": 0.391, "mean_of_the_two_faces'_work_functions_eV": 4.18, "adsorption_energy_eV_per_atom": -0.41}, "PBEsol": {"lengths_scaled_by": 1.0003, "ballistic_conductance_along": {"[10-1]": {"in_quanta_of_2e2_over_h_per_nm_of_width": 6.81, "per_area_of_the_cross_section_per_fOhm_m2": 0.709, "the_bulk's_per_fOhm_m2": 1.03, "over_the_bulk's": 0.688, "over_the_bare_film's": 0.711, "quanta_with_the_chemical_potential_shifted_by_eV": {"-0.2": 7.66, "-0.1": 6.76, "+0.1": 7.36, "+0.2": 7.25}, "conductivity_over_the_bulk's_if_all_states_had_one_lifetime": 0.631}, "[1-21]": {"in_quanta_of_2e2_over_h_per_nm_of_width": 7.18, "per_area_of_the_cross_section_per_fOhm_m2": 0.748, "the_bulk's_per_fOhm_m2": 1.05, "over_the_bulk's": 0.712, "over_the_bare_film's": 0.754, "quanta_with_the_chemical_potential_shifted_by_eV": {"-0.2": 8.34, "-0.1": 6.86, "+0.1": 8.09, "+0.2": 7.6}, "conductivity_over_the_bulk's_if_all_states_had_one_lifetime": 0.588}}, "density_of_states_at_the_chemical_potential_per_eV_and_atom_of_the_conductor": 0.364, "the_bulk's_density_of_states": 0.401, "mean_of_the_two_faces'_work_functions_eV": 4.2, "adsorption_energy_eV_per_atom": -0.48}, "RPBE": {"lengths_scaled_by": 1.0186, "ballistic_conductance_along": {"[10-1]": {"in_quanta_of_2e2_over_h_per_nm_of_width": 6.77, "per_area_of_the_cross_section_per_fOhm_m2": 0.693, "the_bulk's_per_fOhm_m2": 0.997, "over_the_bulk's": 0.695, "over_the_bare_film's": 0.695, "quanta_with_the_chemical_potential_shifted_by_eV": {"-0.2": 7.36, "-0.1": 6.76, "+0.1": 7.29, "+0.2": 7.15}, "conductivity_over_the_bulk's_if_all_states_had_one_lifetime": 0.636}, "[1-21]": {"in_quanta_of_2e2_over_h_per_nm_of_width": 7.21, "per_area_of_the_cross_section_per_fOhm_m2": 0.738, "the_bulk's_per_fOhm_m2": 1.01, "over_the_bulk's": 0.728, "over_the_bare_film's": 0.747, "quanta_with_the_chemical_potential_shifted_by_eV": {"-0.2": 8.19, "-0.1": 6.93, "+0.1": 8.03, "+0.2": 7.55}, "conductivity_over_the_bulk's_if_all_states_had_one_lifetime": 0.593}}, "density_of_states_at_the_chemical_potential_per_eV_and_atom_of_the_conductor": 0.392, "the_bulk's_density_of_states": 0.425, "mean_of_the_two_faces'_work_functions_eV": 4.11, "adsorption_energy_eV_per_atom": -0.22}}, "agreement_on_the_conductance_per_area": {"[10-1]": {"range_across_methods_as_percent_of_their_mean": 3, "it_is": "below the bulk's in every method"}, "[1-21]": {"range_across_methods_as_percent_of_their_mean": 4, "it_is": "below the bulk's in every method"}}, "inside_the_film": {"about": "In r²SCAN. The shares of the conductance along [10-1] weigh each state by its projections on the atoms' spheres, which favour d orbitals.", "layers": 9, "spacings_of_the_top_layers_in_the_bulk_and_here_A": [[0.826, 0.617], [0.826, 0.942], [0.826, 0.821]], "the_cover": {"atoms_per_nm2": 7.1, "height_over_the_conductor's_highest_atom_A": 0.81, "bonds_within_1.25_times_its_shortest_A": {"Ni": [1.56], "Al": [1.87]}, "percent_of_the_conductance": 0.4}, "percent_of_the_conductance_by_layer_from_the_top": [["Al", 3.5], ["Ni", 17.2], ["Al", 2.9], ["Ni", 29.0], ["Al", 1.5], ["Ni", 24.5], ["Al", 2.7], ["Ni", 15.6], ["Al", 2.7]]}, "structure_in_r²SCAN": {"repeat_A": [[4.0469, 0.0, 0.0], [2.0234, 3.5047, 0.0]], "currents'_directions": {"[10-1]": [1.0, 0.0, 0.0], "[1-21]": [0.0, -1.0, 0.0]}, "atoms_A": [["Al", 2.131, 1.101, 7.389], ["Ni", 4.154, 2.27, 8.24], ["Al", 0.108, -0.063, 8.939], ["Ni", 2.131, 1.111, 9.828], ["Al", 4.154, 2.272, 10.678], ["Ni", 0.108, -0.067, 11.483], ["Al", 2.131, 1.11, 12.304], ["Ni", 4.154, 2.317, 13.246], ["Al", 0.108, -0.003, 13.863], ["H", 0.108, 1.681, 14.67]]}, "run_times": ["r²SCAN relaxation of a bulk crystal, in VASP, 4 runs (1 to 2 atoms): 11 to 28 s each on 16 vCPUs (AMD EPYC).", "r²SCAN bands of a bulk crystal, in VASP (2 atoms): 209 s on 16 vCPUs (AMD EPYC).", "PBEsol relaxation of a bulk crystal, in VASP, 4 runs (1 to 2 atoms): 6 to 8 s each on 16 vCPUs (AMD EPYC).", "PBEsol bands of a bulk crystal, in VASP (2 atoms): 84 s on 16 vCPUs (AMD EPYC).", "RPBE relaxation of a bulk crystal, in VASP, 4 runs (1 to 2 atoms): 6 to 10 s each on 16 vCPUs (AMD EPYC).", "RPBE bands of a bulk crystal, in VASP (2 atoms): 85 s on 16 vCPUs (AMD EPYC).", "PBEsol relaxation of a film, in VASP, 9 runs (9 to 10 atoms): 39 to 865 s each on 16 vCPUs (AMD EPYC).", "r²SCAN relaxation of a film, in VASP, 2 runs (9 to 10 atoms): 140 to 287 s each on 16 vCPUs (AMD EPYC).", "r²SCAN single point of a film, in VASP, 5 runs (9 to 10 atoms): 95 to 438 s each on 16 vCPUs (AMD EPYC, Intel Xeon).", "r²SCAN bands of a film, in VASP, 2 runs (9 to 10 atoms): 1,631 to 5,724 s each on 16 vCPUs (AMD EPYC, Intel Xeon).", "r²SCAN single point of a bulk crystal, in VASP, 2 runs (1 to 2 atoms): 20 to 50 s each on 16 vCPUs (AMD EPYC, Intel Xeon).", "PBEsol bands of a film, in VASP, 2 runs (9 to 10 atoms): 1,213 to 2,623 s each on 16 vCPUs (Intel Xeon).", "PBEsol single point of a bulk crystal, in VASP, 2 runs (1 to 2 atoms): 5 to 26 s each on 16 vCPUs (AMD EPYC, Intel Xeon).", "RPBE bands of a film, in VASP, 2 runs (9 to 10 atoms): 677 to 2,383 s each on 16 vCPUs (Intel Xeon).", "RPBE single point of a bulk crystal, in VASP, 2 runs (1 to 2 atoms): 25 to 37 s each on 16 vCPUs (AMD EPYC, Intel Xeon).", "PBEsol relaxation of a film, in VASP, which ended unfinished (10 atoms): 1,345 s on 16 vCPUs (AMD EPYC).", "r²SCAN relaxation of a molecule, in VASP, 2 runs (2 atoms): 26 to 31 s each on 16 vCPUs (AMD EPYC).", "r²SCAN single point of a molecule, in VASP (2 atoms): 12 s on 16 vCPUs (AMD EPYC).", "PBEsol single point of a film, in VASP (9 atoms): 51 s on 16 vCPUs (Intel Xeon).", "PBEsol relaxation of a molecule, in VASP, 2 runs (2 atoms): 6 to 11 s each on 16 vCPUs (AMD EPYC, Intel Xeon).", "PBEsol single point of a molecule, in VASP (2 atoms): 7 s on 16 vCPUs (AMD EPYC).", "RPBE single point of a film, in VASP (9 atoms): 43 s on 16 vCPUs (Intel Xeon).", "RPBE relaxation of a molecule, in VASP, 2 runs (2 atoms): 6 to 25 s each on 16 vCPUs (AMD EPYC).", "RPBE single point of a molecule, in VASP (2 atoms): 8 s on 16 vCPUs (AMD EPYC)."]}